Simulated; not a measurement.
{"title": "Selective deposition: binding and first reactions of aniline on bare Ru(0001)", "notation": "A star marks what is bound to the surface.", "series": [{"series": "Selective deposition: aniline on each surface", "what_changes": "the surface"}, {"series": "Selective deposition: each inhibitor on bare Ru(0001)", "what_changes": "the inhibitor"}], "method": {"slab": "The slab was cut from the bulk crystal, with 4 atomic layers. The lowest 2 are held at the bulk's places. For this record DFT relaxed all but the 32 held atoms of the slab's 64 (Ru₆₄), in a periodic cell of 10.79 by 10.79 Å at 120° (1.01 nm²) that is 27.5 Å high.", "dft": "Plane-wave PAW DFT, with a cutoff of 510 eV (around which the plane waves fade out), a 3×3 mesh of k-points shifted from Γ by 0.5 and 0.5 of a step, Gaussian smearing of 0.2 eV and a dipole correction. Each gas is one molecule in a box, at the same cutoff. Structures were converged on r²SCAN+rVV10's own forces, to 0.03 eV/Å unless a doubt says otherwise, by our optimiser, in which a learned potential only chooses the next point. Each energy is then a single point with a search for lower electronic states, magnetic ones included. The values in optB88-vdW, rev-vdW-DF2 and RPBE are such single points on r²SCAN+rVV10's structures, and not those methods' own minima or saddles. RPBE has no dispersion term, so can put a state that dispersion binds, as it does a large adsorbed molecule, far too high.", "search_for_poses": "Poses of the whole molecule were proposed by the learned potential PET-MAD-S 1.6.0 and another learned potential, from 240 starts and by brief heating. DFT relaxed 6 of the lowest. The bound state is the lowest that stayed whole, of those and of the reactions' own starts, and a lower one may exist.", "search_for_reactions": "The sorts of reaction were chosen by rule, from the molecule's groups and the face's sites. Each was searched with the potential PET-MAD (PET-MAD-S 1.6, learned from r²SCAN without spin), with D3(BJ) added, from many docked starts at a few sites of each kind and from the lowest poses, by climbing from half-made bonds and by driving them. DFT followed the likeliest paths of the likeliest sorts, going by their tops and by how firmly their products are held. A product is its own path's, and a lower one may lie at another site. A saddle has a negative curvature in DFT, and was followed down on both sides. No barrier was searched for between the gas, the bound state and a path's own start. A lower path, or another reaction altogether, may exist.", "warnings": "The optimiser's points go through the program's interface for dynamics, which can warn of a trajectory's energy whenever the search jumps to an unrelated structure. A real change of electronic state at a given structure shows against its single point, and is then listed as a doubt.", "states": "All of these are r²SCAN+rVV10's, unless a key names another method. An atom's number is its place in the cell, and a bonded neighbour is any atom within about 1.3 times the sum of the covalent radii, which at a saddle can be a mere contact. Energies count from the surface before the step, with any arriving gas far away. An imaginary wavenumber is from DFT's curvature along a direction that the optimiser's model gave, so its size is a lower limit. Where a molecule has no bound empty level, its LUMO is a state of its box. A d band's centre is taken from 10 eV below the Fermi level to 5 eV above. The dipole is the whole cell's, and is positive where its positive end is on top. Lists of vibrations hold the other atoms still, and so can give a smaller imaginary one. Positions are those of the molecule and the atoms that hold it, with the vacuum along +z."}, "known_errors": ["This method's transition states missed our check against measurements: r²SCAN+rVV10 put 18 of 19, mostly of small molecules on silicon and metals, lower against the gas than experiments do, and was off by 0.38 eV on average (76% of their mean size, or 3.7 decades in a rate at 250 °C), and rev-vdW-DF2 by 0.30 eV (59%). A second check judged r²SCAN+rVV10's mean errors by pass marks that we fixed beforehand. Its measurements are mostly of small molecules, and its desorptions mostly of weakly bound ones, near 200 K. The 55 free-energy barriers to desorption from metals were 22% off, mostly too high, which passes, but is no better than guessing one value for all (rev-vdW-DF2 was 30% off, mostly too low, and misses). Without Au and Ag r²SCAN+rVV10's error is 32%, which would miss. The 31 on bare oxides and graphite were 18% off, which passes (rev-vdW-DF2 was 29% off, and misses). The 20 prefactors of desorption were 1.5 decades off, mostly too high, which only just passes, but is no better than guessing one value for all. The 16 free-energy barriers to a first reaction on metals were 26% off, mostly too low, which misses (rev-vdW-DF2 was 26% off, mostly too low, and misses). The 14 free-energy barriers to a layer's decomposition on metals were 51% off, mostly too high, which misses, and is no better than guessing one value for all (rev-vdW-DF2 was 50% off, and misses). The worst was four times too high, in a perfect layer that left its fragments no free site, and 3 more layers gave no value. The 10 chances that a precursor reacts at a collision were 4.2 decades off, too high in 8, which misses, and is no better than guessing one value for all (rev-vdW-DF2 was 4.0 decades off, too high in 8, and misses). About half of those references are our estimates from the dose that saturates a face, whereas the calculation is for its best site. The 12 chances that H₂ or CH₄ reacts at a collision with a metal were 1.6 decades off, too high in 12, which passes (rev-vdW-DF2 was 1.0 decades off, too high in 10, and passes). The 43 full layers' densities were 27% off, which misses. On metals the outcome was right for 42 of 43 molecules that react on heating, and 18 of 27 that leave whole, which misses. Another 5 of its slowest cases hadn't ended. No rate was checked for a precursor of Mo, Ru or Hf, on a native oxide, or for any precursor on a layer.", "In r²SCAN+rVV10, 39 bound states moved by 0.02 eV on average (1% of the binding), and by 0.2 eV at most. The tops of 34 fastest reactions moved by 0.11 eV (11% of the barrier): four were lower by 0.1 to 0.5 eV, and three were higher, the worst by 0.8 and 1.2 eV. Once a slower reaction's top fell by 0.5 eV, which made it the fastest. Both searches share their potentials and their rules for sites, so they can miss the same path.", "Outside the rates, energies are electronic ones, extrapolated to no smearing, with no zero-point, thermal or entropy terms and no spin–orbit coupling. They hold for this slab and coverage, and the slab's size wasn't varied for this case.", "The face is one ideal slab, without steps, defects or impurities other than any that its description names, and it carries one such molecule in each cell.", "These are calculated steps on ideal slabs, and no forecast of whether or where a film grows, even where the methods agree. A rule that we built on such steps called 22 of 50 published cases of selective deposition rightly (44%), where always saying “no selectivity” gets 25."], "binding": {"value": {"quantity": "adsorption energy, which is negative where it binds. With its sign turned it's the barrier to desorption, if none lies in the way of adsorption", "eV": {"r²SCAN+rVV10": -3.48, "optB88-vdW": -2.75, "rev-vdW-DF2": -3.03, "RPBE": -0.88}, "agreement": "The slab's 3 methods with dispersion agree on the sign, and span 0.73 eV, or 21% of r²SCAN+rVV10's value. RPBE, without dispersion, has the same sign as r²SCAN+rVV10."}, "relaxed_poses_above_the_lowest_in_r²SCAN+rVV10_eV": "0.00, 0.00, 0.20, 0.20, 0.42, 0.62. These are the relaxations' own energies, before any search for a lower magnetic state.", "held_by": "3 bonds between its C and the face's Ru and 1 bond between its N and the face's Ru", "shortest_distances_Å": {"its C to the face's Ru": 2.15, "its N to the face's Ru": 2.21}, "its_most_stretched_bond": "C–C, by 4%", "states": {"the surface alone": {"bonded_neighbours_Å": {"Ru55": "9 Ru at 2.57 to 2.70", "Ru60": "9 Ru at 2.57 to 2.70"}, "bader_charges_e": {"Ru55": -0.06, "Ru60": -0.06}, "work_function_eV": 5.15, "d_band_centres_from_the_fermi_level_eV": {"Ru55": -1.65, "Ru60": -1.65}, "dipole_e_Å": 0.02}, "the free molecule": {"bonded_neighbours_Å": {"N65": "H72 1.01, H73 1.01, C66 1.39", "C67": "H74 1.08, C68 1.39, C66 1.40", "C71": "H78 1.08, C70 1.39, C66 1.40"}, "bader_charges_e": {"N65": -1.15, "C67": -0.02, "C71": -0.02}, "homo_lumo_gap_eV": {"r²SCAN+rVV10": 4.29}}, "the bound molecule": {"bonded_neighbours_Å": {"Ru55": "C67 2.15, 9 Ru at 2.58 to 2.78", "Ru60": "C71 2.15, 9 Ru at 2.58 to 2.78", "N65": "H72 1.01, H73 1.01, C66 1.41, Ru56 2.21", "C67": "H74 1.09, C66 1.43, C68 1.44, Ru55 2.15", "C71": "H78 1.09, C66 1.43, C70 1.44, Ru60 2.15"}, "bader_charges_e": {"Ru55": 0.09, "Ru60": 0.09, "N65": -1.14, "C67": -0.1, "C71": -0.1, "sum over the atoms from the gas": -0.29}, "work_function_eV": 3.59, "dipole_e_Å": 0.87}}, "vibrations": {"method": "r²SCAN+rVV10, harmonic, with imaginary wavenumbers written as negative", "moving_atoms": "C6H7N", "zero_point_energy_less_the_reactants_eV": -0.03, "wavenumbers_per_cm": [3554, 3451, 3146, 3128, 3127, 3062, 3056, 1616, 1460, 1458, 1407, 1401, 1358, 1303, 1213, 1136, 1112, 1083, 987, 974, 931, 863, 854, 846, 767, 751, 742, 734, 641, 590, 568, 518, 498, 488, 418, 368, 282, 255, 252, 107, 101, 73]}, "positions_Å": "Ru55 1.31 5.42 12.33; Ru56 -0.04 7.81 12.34; Ru59 4.07 5.43 12.35; Ru60 2.70 7.83 12.33; N65 0.24 7.64 14.53; C66 1.46 6.94 14.44; C67 1.43 5.51 14.48; C68 2.70 4.81 14.42; C69 3.94 5.52 14.50; C70 3.92 6.95 14.41; C71 2.68 7.69 14.47; H72 0.30 8.57 14.93; H73 -0.53 7.11 14.92; H74 0.57 5.00 14.90; H75 2.69 3.75 14.70; H76 4.82 5.02 14.89; H77 4.83 7.49 14.69; H78 2.68 8.68 14.90"}, "reactions": [{"sort": "scission of its N–H bond", "equation": "aniline → NHPh* + H*, by N–H scission", "reacting_bonds": {"where_the_path's_search_began": "with the molecule's H brought to a Ru atom bonded to nine Ru, and its N to a Ru atom bonded to nine Ru", "bonds_to_break": ["N65–H73"], "pairs_that_the_search_drew_together": ["H73–Ru51", "N65–Ru56"]}, "outcome": "One saddle was found on the path. The product has a lower form, which a learned potential found and DFT relaxed, and the way to it wasn't calculated. The reaction energy is that form's.", "values": [{"quantity": "barrier, from the bound molecule to the highest saddle", "eV": {"r²SCAN+rVV10": 0.95, "optB88-vdW": 0.94, "rev-vdW-DF2": 0.91, "RPBE": 0.9}, "agreement": "The slab's 3 methods with dispersion span 0.04 eV, or 4% of r²SCAN+rVV10's value."}, {"quantity": "energy of the highest saddle, from the reactants apart", "eV": {"r²SCAN+rVV10": -2.53, "optB88-vdW": -1.8, "rev-vdW-DF2": -2.12, "RPBE": 0.02}, "agreement": "The slab's 3 methods with dispersion agree on the sign, and span 0.73 eV, or 29% of r²SCAN+rVV10's value."}, {"quantity": "reaction energy with all the products on the surface, from the reactants apart", "eV": {"r²SCAN+rVV10": -3.47, "optB88-vdW": -2.73, "rev-vdW-DF2": -3.03, "RPBE": -0.82}, "agreement": "The slab's 3 methods with dispersion agree on the sign, and span 0.74 eV, or 21% of r²SCAN+rVV10's value. RPBE, without dispersion, has the same sign as r²SCAN+rVV10."}], "states": [{"state": "the path's start", "is": "a minimum", "energy_eV": -3.48, "lengths_Å": {"N65–H73": 1.01, "H73–Ru51": 3.24, "N65–Ru56": 2.21}, "bonded_neighbours_Å": {"Ru51": "9 Ru at 2.54 to 2.74", "Ru56": "N65 2.21, 9 Ru at 2.58 to 2.74", "N65": "H72 1.01, H73 1.01, C66 1.41, Ru56 2.21", "H73": "N65 1.01"}, "bader_charges_e": {"Ru51": -0.09, "Ru56": 0.1, "N65": -1.14, "H73": 0.42, "sum over the atoms from the gas": -0.29}, "work_function_eV": 3.59, "dipole_e_Å": 0.87, "other_bonds_since_the_reactants": "Ru55–C67, Ru59–C69 and Ru60–C71 formed"}, {"state": "the saddle", "is": "a saddle", "energy_eV": -2.53, "lengths_Å": {"N65–H73": 1.45, "H73–Ru51": 2.26, "N65–Ru56": 2.24}, "imaginary_wavenumber_per_cm": 1332, "bonded_neighbours_Å": {"Ru51": "9 Ru at 2.54 to 2.74", "Ru56": "H73 1.85, N65 2.24, 9 Ru at 2.58 to 2.74", "N65": "H72 1.02, C66 1.37, Ru56 2.24", "H73": "Ru56 1.85"}, "bader_charges_e": {"Ru51": -0.02, "Ru56": 0.11, "N65": -1.12, "H73": 0.1, "sum over the atoms from the gas": -0.5}, "work_function_eV": 4.12, "dipole_e_Å": 0.58, "other_bonds_since_the_reactants": "Ru55–C67, Ru55–C68, Ru59–C69, Ru60–C70 and Ru60–C71 formed"}, {"state": "the path's end", "is": "a minimum", "energy_eV": -3.2, "lengths_Å": {"N65–H73": 2.42, "H73–Ru51": 1.84, "N65–Ru56": 2.16}, "bonded_neighbours_Å": {"Ru51": "H73 1.84, 9 Ru at 2.56 to 2.79", "Ru56": "H73 1.98, N65 2.16, 9 Ru at 2.64 to 2.79", "N65": "H72 1.02, C66 1.35, Ru56 2.16", "H73": "Ru52 1.81, Ru51 1.84, Ru56 1.98"}, "bader_charges_e": {"Ru51": 0.04, "Ru56": 0.25, "N65": -1.09, "H73": -0.24, "sum over the atoms from the gas": -0.84}, "work_function_eV": 4.28, "dipole_e_Å": 0.49, "other_bonds_since_the_reactants": "Ru52–H73, Ru55–C67, Ru55–C68, Ru56–H73, Ru59–C69 and Ru60–C71 formed"}, {"state": "the settled product", "bonded_neighbours_Å": {"Ru51": "H73 1.85, N65 2.20, 9 Ru at 2.61 to 2.79", "Ru56": "N65 2.11, 9 Ru at 2.54 to 2.77", "N65": "H72 1.02, C66 1.42, Ru56 2.11, Ru51 2.20", "H73": "Ru51 1.85, Ru63 1.91, Ru62 1.92"}, "bader_charges_e": {"Ru51": 0.22, "Ru56": 0.17, "N65": -1.11, "H73": -0.29}, "work_function_eV": 3.98, "dipole_e_Å": 0.65}], "vibrations_at_its_top": {"method": "r²SCAN+rVV10, harmonic, with imaginary wavenumbers written as negative", "moving_atoms": "C6H7N", "zero_point_energy_less_the_reactants_eV": -0.26, "wavenumbers_per_cm": [3453, 3145, 3139, 3128, 3079, 3061, 1461, 1436, 1414, 1382, 1361, 1305, 1262, 1198, 1170, 1126, 1120, 992, 989, 935, 881, 869, 811, 784, 774, 752, 735, 658, 598, 570, 526, 498, 495, 423, 372, 285, 269, 261, 123, 100, 88, -1335]}, "positions_Å": {"the saddle": "Ru51 -1.41 5.44 12.31; Ru55 1.32 5.41 12.31; Ru56 -0.02 7.81 12.34; Ru59 4.05 5.45 12.33; Ru60 2.71 7.83 12.35; N65 0.01 7.59 14.58; C66 1.24 7.00 14.46; C67 1.30 5.55 14.45; C68 2.58 4.90 14.41; C69 3.80 5.63 14.48; C70 3.73 7.07 14.46; C71 2.48 7.76 14.50; H72 0.05 8.58 14.80; H73 -1.08 7.18 13.72; H74 0.44 5.02 14.86; H75 2.60 3.84 14.69; H76 4.68 5.16 14.90; H77 4.62 7.63 14.74; H78 2.44 8.77 14.89", "the settled product": "Ru51 -1.32 5.52 12.44; Ru55 1.35 5.41 12.28; Ru56 -0.06 7.79 12.29; Ru59 4.06 5.44 12.37; Ru60 2.71 7.81 12.41; Ru62 -2.71 3.10 12.33; Ru63 -4.05 5.45 12.32; N65 -0.38 6.68 14.05; C66 1.00 6.41 14.29; C67 1.46 5.06 14.41; C68 2.88 4.81 14.47; C69 3.82 5.87 14.54; C70 3.33 7.24 14.56; C71 1.94 7.51 14.48; H72 -0.88 7.15 14.81; H73 -2.68 4.69 13.40; H74 0.76 4.29 14.71; H75 3.20 3.81 14.75; H76 4.80 5.67 14.96; H77 3.99 8.00 14.96; H78 1.54 8.45 14.85"}}, {"sort": "scission of one of its C–H bonds", "equation": "aniline → C₆H₆N* + H*, by C–H scission", "reacting_bonds": {"where_the_path's_search_began": "at a C bonded to two C and one H, with the molecule's H brought to a Ru atom bonded to nine Ru, and its C to a Ru atom bonded to nine Ru", "bonds_to_break": ["C68–H75"], "pairs_that_the_search_drew_together": ["H75–Ru57", "C68–Ru61"]}, "outcome": "One saddle was found on the path.", "values": [{"quantity": "barrier, from the bound molecule to the highest saddle", "eV": {"r²SCAN+rVV10": 0.93, "optB88-vdW": 0.97, "rev-vdW-DF2": 0.9, "RPBE": 0.95}, "agreement": "The slab's 3 methods with dispersion span 0.07 eV, or 8% of r²SCAN+rVV10's value."}, {"quantity": "energy of the highest saddle, from the reactants apart", "eV": {"r²SCAN+rVV10": -2.55, "optB88-vdW": -1.78, "rev-vdW-DF2": -2.13, "RPBE": 0.07}, "agreement": "The slab's 3 methods with dispersion agree on the sign, and span 0.77 eV, or 30% of r²SCAN+rVV10's value. RPBE, without dispersion, has the opposite sign to r²SCAN+rVV10."}, {"quantity": "reaction energy with all the products on the surface, from the reactants apart", "eV": {"r²SCAN+rVV10": -3.14, "optB88-vdW": -2.32, "rev-vdW-DF2": -2.67, "RPBE": -0.47}, "agreement": "The slab's 3 methods with dispersion agree on the sign, and span 0.82 eV, or 26% of r²SCAN+rVV10's value. RPBE, without dispersion, has the same sign as r²SCAN+rVV10."}], "states": [{"state": "the saddle", "is": "a saddle", "energy_eV": -2.55, "lengths_Å": {"C68–H75": 1.64, "H75–Ru57": 1.67, "C68–Ru61": 2.35}, "imaginary_wavenumber_per_cm": 890, "bonded_neighbours_Å": {"Ru57": "H75 1.67, C68 2.06, 9 Ru at 2.65 to 2.80", "Ru61": "C67 2.11, C68 2.35, C66 2.42, 9 Ru at 2.57 to 2.77", "C68": "C69 1.46, C67 1.47, Ru57 2.06, Ru61 2.35, Ru62 2.43", "H75": "Ru57 1.67"}, "bader_charges_e": {"Ru57": 0.09, "Ru61": 0.12, "C68": -0.22, "H75": -0.06, "sum over the atoms from the gas": -0.5}, "work_function_eV": 3.65, "dipole_e_Å": 0.83, "other_bonds_since_the_reactants": "Ru49–N65, Ru50–C71, Ru61–C66, Ru61–C67, Ru62–C68, Ru62–C69 and Ru62–C70 formed"}, {"state": "the path's end", "is": "a minimum", "energy_eV": -3.14, "lengths_Å": {"C68–H75": 2.99, "H75–Ru57": 1.81, "C68–Ru61": 2.33}, "bonded_neighbours_Å": {"Ru57": "H75 1.81, C68 2.07, 9 Ru at 2.68 to 2.77", "Ru61": "C67 2.11, C68 2.33, C66 2.47, 9 Ru at 2.56 to 2.78", "C68": "C69 1.46, C67 1.47, Ru57 2.07, Ru61 2.33, Ru62 2.44", "H75": "Ru57 1.81, Ru53 1.91, Ru56 1.94"}, "bader_charges_e": {"Ru57": 0.21, "Ru61": 0.12, "C68": -0.26, "H75": -0.28, "sum over the atoms from the gas": -0.78}, "work_function_eV": 3.74, "dipole_e_Å": 0.79, "other_bonds_since_the_reactants": "Ru49–N65, Ru50–C71, Ru53–H75, Ru56–H75, Ru57–C68, Ru61–C66, Ru61–C67, Ru62–C68 and 2 more formed"}]}], "rates": {"about": "Rates are by transition-state theory, from each named method's energies on r²SCAN+rVV10's structures, with a value for each temperature. The spread is the range of the methods' logarithms. rev-vdW-DF2 and optB88-vdW are close kin, so their agreement shows little. Gases are ideal, with their translation, rigid rotation, symmetry number and spin. Calculated vibrations are r²SCAN+rVV10's harmonic ones, of the whole molecule and of the surface's light atoms that it engages. A small imaginary one counts as real, and any under 50 cm⁻¹ is raised to that. Estimated vibrations come from a rule of ours, which turns a gas's rigid motions into soft vibrations and is fitted to calculated ones, so their prefactors are only typical ones. On 919 calculated states, most of them outside that fit, it misses the free energy's thermal part by 12% on average (about 13-fold in a rate at 280 °C), and by far more with bulky ligands, so it's shifted to match a like calculated state where there is one. Every site is taken to cover 0.2 nm², to match the calculated one, to ignore its neighbours and to trap each molecule that strikes it while it's empty. Desorption follows from that by detailed balance. “At once” marks a constant over kT/h, about 10¹³ s⁻¹, where this theory fails and no spread is given. A reaction's rate is how fast an unreacted site is converted for good, if that were its only reaction. A product can fall back until its by-product leaves, or until a further step uses it up, which is assumed to take a second. Only the time that a site spends unreacted is counted, so a rate can exceed that step's. An H atom that splits off an arriving molecule on a metal is assumed not to return. The rate includes the wait for a molecule, so it can't exceed the collisions, and methods that all reach that limit may still differ on the barrier. Tunnelling, other conformers and a weakly bound molecule's free gliding are left out, so the spread isn't the whole error. These are single steps on an ideal face, and not rates of growth.", "celsius": [150, 250, 350, 450], "gas_pressure_Pa": 10, "log10_collisions_with_a_site_per_second": [4.4, 4.4, 4.3, 4.3], "the_whole_molecule": {"vibrations": "calculated", "entropy_of_adsorption_J_per_mol_K_at_250_C_and_1_bar": -208, "desorption": {"log10_prefactor_per_second_at_250_C": 19.0, "arrhenius_activation_energy_eV_at_250_C": {"r²SCAN+rVV10": 3.46, "rev-vdW-DF2": 3.01, "optB88-vdW": 2.73}, "log10_rate_constant_per_second": {"r²SCAN+rVV10": [-22.2, -14.3, -8.9, -5.1], "rev-vdW-DF2": [-16.8, -10.0, -5.3, -2.0], "optB88-vdW": [-13.5, -7.2, -3.0, 0.0], "spread": [8.7, 7.1, 5.9, 5.1]}}, "log10_share_of_sites_taken_if_it_did_not_react": {"r²SCAN+rVV10": [0.0, 0.0, 0.0, 0.0], "rev-vdW-DF2": [0.0, 0.0, 0.0, 0.0], "optB88-vdW": [0.0, 0.0, 0.0, 0.0], "spread": [0.0, 0.0, 0.0, 0.0]}}, "reactions": [{"equation": "aniline → NHPh* + H*, by N–H scission", "note": "By r²SCAN+rVV10 at 150 °C its H could return within a second, so its rate holds only if that H is carried off.", "vibrations": "calculated and estimated", "over_its_transition_state_from_the_bound_molecule": {"log10_prefactor_per_second_at_250_C": 13.3, "arrhenius_activation_energy_eV_at_250_C": {"r²SCAN+rVV10": 0.76, "rev-vdW-DF2": 0.73, "optB88-vdW": 0.76}, "log10_rate_constant_per_second": {"r²SCAN+rVV10": [4.2, 5.9, 7.1, 8.0], "rev-vdW-DF2": [4.6, 6.3, 7.4, 8.2], "optB88-vdW": [4.2, 5.9, 7.1, 8.0], "spread": [0.4, 0.4, 0.3, 0.2]}}, "log10_reverse_rate_constant_per_second": {"r²SCAN+rVV10": [2.9, 4.9, 6.3, 7.3], "rev-vdW-DF2": [3.3, 5.2, 6.6, 7.6], "optB88-vdW": [3.1, 5.1, 6.5, 7.4], "spread": [0.4, 0.3, 0.3, 0.3]}, "log10_chance_that_a_colliding_molecule_reacts_before_it_leaves": {"r²SCAN+rVV10": [0.0, 0.0, 0.0, 0.0], "rev-vdW-DF2": [0.0, 0.0, 0.0, 0.0], "optB88-vdW": [0.0, 0.0, 0.0, 0.0], "spread": [0.0, 0.0, 0.0, 0.0]}, "log10_rate_per_site_per_second_if_it_were_the_only_reaction": {"r²SCAN+rVV10": [4.0, 4.4, 4.3, 4.3], "rev-vdW-DF2": [4.2, 4.4, 4.3, 4.3], "optB88-vdW": [4.0, 4.4, 4.3, 4.3], "spread": [0.2, 0.0, 0.0, 0.0]}}, {"equation": "aniline → C₆H₆N* + H*, by C–H scission", "note": "By r²SCAN+rVV10 at 150 °C its H could return within a second, so its rate holds only if that H is carried off.", "vibrations": "calculated", "over_its_transition_state_from_the_bound_molecule": {"log10_prefactor_per_second_at_250_C": 13.1, "log10_rate_constant_per_second": {"r²SCAN+rVV10": [3.6, 5.4, 6.6, 7.5], "rev-vdW-DF2": [3.9, 5.7, 6.9, 7.7], "optB88-vdW": [3.1, 5.0, 6.3, 7.2], "spread": [0.8, 0.7, 0.6, 0.5]}}, "log10_rate_per_site_per_second_if_it_were_the_only_reaction": {"r²SCAN+rVV10": [3.5, 4.3, 4.3, 4.3], "rev-vdW-DF2": [3.8, 4.4, 4.3, 4.3], "optB88-vdW": [3.1, 4.3, 4.3, 4.3], "spread": [0.7, 0.1, 0.0, 0.0]}}]}, "run_times": ["placing of the adsorbate's starts, by geometry alone: 2 s on 4 vCPUs (AMD EPYC).", "relaxations with a learned potential, and not DFT, 2 runs (78 atoms): 2 to 22 s each on one shared H100.", "anneals by molecular dynamics, and relaxations with a learned potential, and not DFT, 3 runs (78 atoms): 33 to 45 s each on one shared H100.", "search for poses with the learned potential PET-MAD-S 1.6.0 and D3 (78 atoms): 767 s on 16 vCPUs (AMD EPYC).", "r²SCAN+rVV10 relaxation, with the learned potential PET-MAD choosing the steps, 8 runs (64 to 78 atoms): 88 to 296 s each on 16 vCPUs (AMD EPYC).", "r²SCAN+rVV10 single point, with a search for lower electronic states, 9 runs (64 to 78 atoms): 524 to 960 s each on 16 vCPUs (AMD EPYC).", "r²SCAN+rVV10 relaxation of a molecule in the DFT code, with the learned potential PET-MAD choosing the steps (14 atoms): 25 s on 8 vCPUs (AMD EPYC).", "r²SCAN+rVV10 single point of a molecule in the DFT code, with a search for lower electronic states (14 atoms): 47 s on 8 vCPUs (AMD EPYC).", "search for the step's paths with the learned potential PET-MAD and D3(BJ), 2 runs (78 atoms): 1,248 to 1,543 s each on 16 vCPUs (AMD EPYC).", "r²SCAN+rVV10 search for saddles and their ends in the DFT code, with the learned potential PET-MAD choosing the steps, 2 runs (78 atoms): 2,167 to 2,281 s each on 16 vCPUs (AMD EPYC).", "rev-vdW-DF2 single point of a molecule in the DFT code, with a search for lower electronic states (14 atoms): 17 s on 8 vCPUs (AMD EPYC).", "optB88-vdW single point of a molecule in the DFT code, with a search for lower electronic states (14 atoms): 16 s on 8 vCPUs (AMD EPYC).", "RPBE single point of a molecule in the DFT code, with a search for lower electronic states (14 atoms): 9 s on 8 vCPUs (AMD EPYC).", "rev-vdW-DF2 single point, with a search for lower electronic states, 2 runs (64 to 78 atoms): 237 to 303 s each on 16 vCPUs (AMD EPYC).", "optB88-vdW single point, with a search for lower electronic states, 2 runs (64 to 78 atoms): 221 to 252 s each on 16 vCPUs (AMD EPYC).", "RPBE single point, with a search for lower electronic states, 2 runs (64 to 78 atoms): 198 to 238 s each on 16 vCPUs (AMD EPYC).", "rev-vdW-DF2 single points on 3 structures in the DFT code, with a search for lower electronic states, 2 runs (78 atoms): 965 to 1,134 s each on 16 vCPUs (AMD EPYC).", "optB88-vdW single points on 3 structures in the DFT code, with a search for lower electronic states, 2 runs (78 atoms): 763 to 857 s each on 16 vCPUs (AMD EPYC).", "RPBE single points on 3 structures in the DFT code, with a search for lower electronic states, 2 runs (78 atoms): 713 to 769 s each on 16 vCPUs (AMD EPYC).", "r²SCAN+rVV10 force constants by finite differences in the DFT code, 6 runs (64 to 78 atoms): 227 to 3,829 s each on 16 vCPUs (AMD EPYC).", "r²SCAN+rVV10 force constants by finite differences in the DFT code (14 atoms): 442 s on 8 vCPUs (AMD EPYC)."]}